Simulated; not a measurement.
{"formula": "Rb2KVF6", "space_group": "C2/m", "property": "magnetocrystalline anisotropy and orbital moments", "method": {"name": "r²SCAN with spin–orbit coupling, in the projected form, by second variation", "program": "dft", "known_error": "Our tests hardly cover such a crystal, and so don't give its error. r²SCAN has no unique form for spins that can tilt. On 60 random magnets with small cells, in the DFT code but with older PAW data and coarser k-meshes, the spin–orbit part in its multicollinear form, which we trust less, differed from the projected form's by a median of 21%, and had the other sign for 6. In the projected form, second variation came within 10% of self-consistent runs for 56 of the 58 of those that had both."}, "notes": ["These values belong to the calculated collinear order, which may well not be the real one, and another order would have others.", "The remaining notes are on the crystal's structure and ground state.", "In our tests on five chlorides and bromides, the gap in r²SCAN with a U was up to 1.5 eV too narrow. We have tested no fluoride, whose gap may be several eV too narrow.", "r²SCAN+U can choose the wrong magnetic order, or give one to a crystal that really has none.", "With a U, an order of the d orbitals can distort a crystal far more than it really does."], "caution": "Some of these results are doubtful; see the notes after them.", "structure": {"cell": {"a": 10.818, "b": 6.192, "c": 6.372, "beta": 125.36}, "sites": [["Rb", "4i", 0.2466, 0, 0.7453], ["K", "2a", 0, 0, 0], ["V", "2d", 0, 0.5, 0.5], ["F", "4i", 0.2843, 0, 0.2267], ["F", "8j", 0.0316, 0.2786, 0.3181]], "relaxed_in": "r²SCAN+U (U = 1 eV on V)", "starting_structure": "a measured one from the Crystallography Open Database"}, "values": {"anisotropy_constant_MJ_per_m3": 0.0026, "anisotropy_energy_meV_per_magnetic_atom": 0.0029, "hard_axis": "[0.20 0 1]", "direction_is_clear_of_the_known_error": false, "spin_magnetisation_T": 0.13, "orbital_moments_μB": {"spins along b": {"V": -0.036}, "spins along [201]": {"V": -0.037}}}, "ground_state": {"method": "r²SCAN+U", "program": "dft", "energy_above_hull_meV_per_atom": 0, "magnetic_order": "ferromagnetic", "kind_of_order_is_decided_in_this_method": false}, "notes_on_the_results": {"notes": ["These values may be far off, even in sign, since it is an insulator whose V has 2 of one spin's d orbitals, and none of the other's, over 80% full.", "Spin–orbit coupling is added to the collinear state by second variation. In r²SCAN the spin moments within atomic spheres are V 1.53 μB. This calculation leaves out the U, so its moments and gap differ from the ground state's. Without spin–orbit coupling, and on a rough k-mesh, the gap is about 1.2 eV.", "The easiest direction comes out as b. Spins along [201] cost 0.0029 meV per magnetic atom more, and along [0.20 0 1], the hardest, 0.1549. The barrier between the first two is K = 0.0026 MJ/m³. K is less than semilocal functionals usually miss by in an insulator, so which direction is easier isn't settled.", "In meV per magnetic atom, the energy along [201] less that along b is made of +0.0025 from spin–orbit coupling in second variation and +0.0003 from the dipolar fields between the atoms (without a sample's shape). Half the change in each element's spin–orbit energy is Rb +0.0001, K +0.0000, V +0.0027, F −0.0003. That splits what two elements cause together equally between them, and would add up to the first part if second order were exact.", "Orbital moments are means over a site's atoms, projected on orthogonalised (Löwdin) atomic orbitals, in second variation, and positive where parallel to the atom's spin.", "The anisotropy field 2|K|/M would be 0.049 T and the hardness 0.43, but no field, magnetic hardness or energy product is given as a value, since K's sign isn't settled.", "The dipolar part is summed over the spin density of the run without spin–orbit coupling. It leaves out each atom's field on itself, taking an atom to be all the points that lie nearest to it. With touching spheres as the atoms, it would be +0.0010 meV per magnetic atom, in place of +0.0003.", "In its projected form, r²SCAN sees the spin density only along the direction that is being tested, so a tilt of the spins away from that direction has no exchange field.", "The finest k-mesh has 480 points, with a smearing of 0.05 eV. The directions are compared by their free energies at that smearing. The PAW data and the cutoff, of 627 eV, are the defaults of the DFT code.", "The anisotropy is for 0 K, and includes the dipolar energy. We haven't tested the orbital moments against measurements. The anisotropy belongs to the distorted crystal, and can be quite different in space group Fm-3m, with which the relaxation began.", "The remaining notes are on the crystal's structure and ground state.", "The crystal's relaxation began in space group Fm-3m with 10 atoms in the primitive cell, and didn't keep that symmetry.", "The magnetic order is undecided, since the lowest states are too close to rank with confidence."]}, "run_times": {"this_property": ["r²SCAN single point (10 atoms, 60 k-points, spin-polarised): 37 s on 4 vCPUs (Intel Xeon).", "NumPy and SciPy, dipolar sum over the spin density: 10 s on 4 vCPUs (Intel Xeon).", "r²SCAN single point with force-theorem magnetic anisotropy, continued from the converged state (10 atoms, 60 k-points, 480-point k-mesh for the non-self-consistent bands, spin-polarised): 1.8 min on 4 vCPUs (Intel Xeon).", "Together these used 10 vCPU-minutes."]}}